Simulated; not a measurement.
{"property": "capture of carriers at a defect's level", "host": "α-Al₂O₃", "formula": "Al2O3", "space_group": "R-3c", "defect": "Ca on a site of Al next to an interstitial Cu", "symbol": "Ca_Al–Cu_i", "level": "(+1/0)", "method": "Every value is calculated by DFT, and not measured, in our plane-wave PAW DFT code. Each is under its method's name: the screened hybrid HSE06; DD-r²SCAN, which is r²SCAN with a share of 1/ε∞ = 0.322 of unscreened exact exchange; the middle-range hybrid HISS; or plain r²SCAN, whose gap is too narrow. The cell has 190 sites, on r²SCAN's lattice, with one mean-value k-point and smooth cutoffs centred on 510 eV (HSE06 and HISS) and 540 eV (DD-r²SCAN and r²SCAN). Each charge's start came from a search of many sites, shapes and spins in r²SCAN and HSE06, on an earlier build. HSE06 relaxed those starts. To find two states that a downhill path joins, one charge's structure is then given the other charge and relaxed. Each method relaxed both states at those spins, and followed each along the line through the minima, with closed shells kept unpolarised. Lower electronic states were searched for at both minima's structures, and not at the other points. The points take a looser SCF tolerance than the default, which moved a test's energy by under 0.2 meV. Where the carrier leaves its orbital on the defect, the difference of the two curves is extended as a straight line. Levels have Kumagai and Oba's correction (Phys. Rev. B 89, 195205), and count from that method's own band edges. The ions beyond the cell are added, as a second vibration that a point charge displaces, to the relaxation energies, Huang–Rhys factors, light, barriers and cross-sections. Cross-sections follow Alkauskas, Yan and Van de Walle (Phys. Rev. B 90, 075202), on each method's anharmonic curves. All take HSE06's electron–phonon coupling with the bands within 26 meV of the edge, uncorrected for the cell's charge, and a point charge's Sommerfeld factor at HSE06's harmonic mean mass. That analysis is by our own code. There is no spin–orbit coupling, dispersion term, vibrational entropy or narrowing of the gap by vibrations.", "lab_check": {"result": "This kind missed most of the marks that were set before it was compared with measurements. Only its levels passed. The figures are HSE06's, mostly for Si, Ge and GaN, and no gate oxide or silicon nitride was checked.", "levels": "Passed in HSE06 and DD-r²SCAN, and missed in the other two. 55 of 57 were found, and missed by 0.13 eV on average (10% of the gap), and by up to 0.67. DD-r²SCAN's missed by 0.13, HISS's by 0.18 and r²SCAN's by 0.28. Differences within a host missed by 0.14 eV, which is 90% of their mean size, though those over 0.2 eV had the right sign in 93% of pairs. The only three in oxides (Ga₂O₃ and ZnO) were all about 0.4 eV too shallow (34 to 71% of their depth). HSE06's gaps of GaN and AlN are 8% too narrow, and the other hybrids' 5 to 16% too wide. Oxides' gaps may be further off.", "relaxation_energies": "Missed. 20 were too large by 0.17 eV on average (53% of the measured mean), as an offset and not a factor, and the other hybrids' were larger still. In GaN about 0.07 eV of that comes from how the measured ones are defined. Changes within a host were good to 28%, and those over 0.1 eV had the right sign in 96% of pairs. Ten phonon energies were 37% too low, largely as they leave out the ions beyond the cell.", "light": "Missed. All 16 energies were too low, by 0.45 eV on average (17%; DD-r²SCAN's missed by 12% and HISS's by 11%) and by up to 1.3 in ZnO, though changes over 0.2 eV within a host all had the right sign. Ten widths in GaN were within 11% on average, but their order was unreliable.", "cross_sections": "Missed badly. 30 of 44 got a value. The 16 that release under three times their relaxation energy were off by a median factor of 10, and by up to 10⁵. The other 14 were off by a median factor of about 6,000, and by up to 10¹⁰ or more, nearly all too low, as were all 7 at attractive centres.", "barriers": "Missed. The cross-sections' own had a value for only 11, which missed by 0.02 eV on average, or as much as their size. Of the 16 classical barriers on the curves, 8 were under 0.1 eV, and the rest were 0.12 to 2.3 eV. So a high barrier or a small cross-section here doesn't show that the real capture is slow."}, "known_error": "A random sample, of 69 levels of 25 defects, was repeated in HSE06 in a cell about twice as large, at one k-point. In gaps over 2 eV the levels moved by 0.3% of the gap on average, the relaxation energies by 1.5% of their mean and the barriers by 5% of theirs. In narrower gaps those were 1.3%, 7% and 27%, the last mostly in a few cases. Cross-sections typically moved under twofold, but at worst by over 10⁵ (in Ge). By the later, fuller set of those repeats, about one in nine distances between the minima, and one in seven Huang–Rhys factors, moved by 10% or more. Searching 26 crossings in all coordinates changed their barriers by about 20% of their mean, and lowered 5 by over 0.1 eV. In a small cell, VASP's HSE06 repeated 172 sums of the two relaxation energies to 0.3% of their mean in the wider gaps, and to 0.5% in the narrower. In one more it ended in another electronic state, and was 55% higher. A barrier that rests on an extended curve is rough. Searching 61 defects again, with three times the random moves, found a lower state at 7 of their 183 stable charges (4%).", "definitions": "Q is the mass-weighted distance along the straight line from the higher charge's minimum (x = 0) to the lower's (x = 1). A charge's relaxation energy is its energy at the other's structure above its own minimum. Its phonon energy is from the cell's curvature along Q about that minimum, and its Huang–Rhys factor counts the phonons in its relaxation. A barrier on the curves is the least classical energy at which the two states meet, with the carrier at its band's edge. Tunnelling or a crossing off the line can make a real activation energy far lower, and a repulsive centre's field adds to it. Marcus's is (released − λ)²/4λ, for the mean relaxation energy λ, where the two are within twofold. A capture is inverted if it releases more than the final charge's relaxation energy. Light's energies are vertical ones, between the level and that band's edge. They're given where they lie in the gap and both charges keep the carrier on the defect, and don't show that it glows. A width is at half height, for a Gaussian. It takes one vibration along the line for all those in the cell, and so is narrower than they would give wherever soft and stiff ones both take part. A cross-section is for direct capture by many phonons alone, into one final structure, and is the coefficient over √(3kT/m), with the density-of-states mass. It leaves out capture through excited or hydrogen-like states, other vibrations, Auger capture and light, so a real one can be far larger. The carrier is taken to be in its band, though many oxides trap holes by themselves. A host's atom between the sites, with an empty site beside it, has sometimes just swung aside by about 1 Å, with its bonds whole. A small v is a vacancy.", "notes_with_values_in_HSE06_unless_they_name_another_method": ["Some of these results are doubtful; see the notes after them."], "band_gap_eV": {"HSE06": 8.11, "DD-r²SCAN": 10.15, "HISS": 9.45, "r²SCAN": 7.15}, "level_above_valence_band_eV": {"HSE06": 3.22, "DD-r²SCAN": 4.55, "HISS": 3.82, "r²SCAN": 2.48}, "distance_between_the_minima_u½Å": {"HSE06": 1.55, "DD-r²SCAN": 1.54, "HISS": 1.59, "r²SCAN": 1.58}, "longest_move_of_an_atom_Å": {"HSE06": 0.14, "DD-r²SCAN": 0.17, "HISS": 0.14, "r²SCAN": 0.17}, "part_of_each_relaxation_energy_from_ions_beyond_the_cell_eV": 0.39, "states": [{"charge": 1, "net_spin_μB": 1, "structure_in_HSE06": "One Cu lies between the sites, with 6 O at 1.92 to 2.09 Å and 2 Al at 2.28 to 2.30 Å. One Ca lies 0.50 Å from a 6-fold site of Al, with 6 O at 2.05 to 2.40 Å. Those two atoms are 5.02 Å apart.", "relaxation_energy_eV": {"HSE06": 1.47, "DD-r²SCAN": 1.59, "HISS": 1.56, "r²SCAN": 1.37}, "phonon_energy_meV": {"HSE06": 63, "DD-r²SCAN": 66, "HISS": 65, "r²SCAN": 59}, "Huang_Rhys_factor": {"HSE06": 21.0, "DD-r²SCAN": 22.0, "HISS": 22.0, "r²SCAN": 20.0}}, {"charge": 0, "net_spin_μB": 0, "structure_in_HSE06": "One Cu lies between the sites, with 6 O at 2.01 to 2.12 Å and 2 Al at 2.18 to 2.28 Å. One Ca lies 0.48 Å from a 6-fold site of Al, with 6 O at 2.05 to 2.39 Å. Those two atoms are 4.91 Å apart.", "relaxation_energy_eV": {"HSE06": 1.52, "DD-r²SCAN": 1.58, "HISS": 1.63, "r²SCAN": 1.41}, "phonon_energy_meV": {"HSE06": 62, "DD-r²SCAN": 65, "HISS": 63, "r²SCAN": 59}, "Huang_Rhys_factor": {"HSE06": 22.0, "DD-r²SCAN": 22.0, "HISS": 23.0, "r²SCAN": 21.0}}], "electron_capture": {"reaction": "Ca_Al–Cu_i(+1) + e⁻ → Ca_Al–Cu_i(0)", "centre": "attractive", "energy_released_eV": {"HSE06": 4.9, "DD-r²SCAN": 5.6, "HISS": 5.63, "r²SCAN": 4.67}, "barrier_on_the_curves_eV": {"DD-r²SCAN": "over 2.5", "HISS": "over 2.5"}, "Marcus's_barrier_eV": {"HSE06": 1.93, "DD-r²SCAN": "over 2.5", "HISS": "over 2.5", "r²SCAN": 1.94}, "emitted_light_eV": {"HSE06": 3.37, "DD-r²SCAN": 4.02, "HISS": 4.0, "r²SCAN": 3.26}, "its_width_at_0_K_eV": {"HSE06": 0.79, "DD-r²SCAN": 0.81, "HISS": 0.82, "r²SCAN": 0.75}, "absorbed_light_that_frees_the_carrier_eV": {"HSE06": 6.36, "DD-r²SCAN": 7.19, "HISS": 7.19, "r²SCAN": 6.04}, "doubts_on_the_cross_section": "In HSE06 the capture releases over three times its relaxation energy, where one vibration gives far too little, and other routes usually take over. An attractive centre often captures much faster through its hydrogen-like states.", "direct_multiphonon_cross_section_at_300_K_cm²": {"HSE06": "under 1e-24", "DD-r²SCAN": "under 1e-24", "HISS": "under 1e-24", "r²SCAN": "under 1e-24"}, "in_HSE06": {"coupling_eV_per_u½Å": 0.0041, "coupling_taken_at": "Ca_Al–Cu_i(+1)", "Sommerfeld_factor_at_300_K": 10.0}}, "hole_capture": {"reaction": "Ca_Al–Cu_i(0) + h⁺ → Ca_Al–Cu_i(+1)", "centre": "neutral", "energy_released_eV": {"HSE06": 3.22, "DD-r²SCAN": 4.55, "HISS": 3.82, "r²SCAN": 2.48}, "barrier_rests_on_an_extended_curve_in": "HSE06, DD-r²SCAN, HISS and r²SCAN", "Marcus's_barrier_eV": {"HSE06": 0.5, "DD-r²SCAN": 1.39, "HISS": 0.78, "r²SCAN": 0.21}, "emitted_light_eV": {"HSE06": 1.75, "DD-r²SCAN": 2.96, "HISS": 2.26, "r²SCAN": 1.11}, "its_width_at_0_K_eV": {"DD-r²SCAN": 0.81, "r²SCAN": 0.71}, "absorbed_light_that_frees_the_carrier_eV": {"HSE06": 4.74, "DD-r²SCAN": 6.13, "HISS": 5.44, "r²SCAN": 3.89}, "doubts_on_the_cross_section": "The coupling along the line is very weak, as it is where symmetry forbids it, so other vibrations, or a band just past the edge, may carry the capture.", "direct_multiphonon_cross_section_at_300_K_cm²": {"HSE06": 4.1e-23, "DD-r²SCAN": "under 1e-24", "HISS": "under 1e-24", "r²SCAN": 3.9e-21}, "in_HSE06": {"coupling_eV_per_u½Å": 0.0002, "coupling_taken_at": "Ca_Al–Cu_i(+1)", "Sommerfeld_factor_at_300_K": 1.0, "coefficient_at_300_K_cm³_per_s": 3.3e-16, "cross_section_cm²": {"150 K": 3e-23, "450 K": 9.8e-23}, "its_activation_energy_near_300_K_eV": 0.04}}, "agreement_between_methods": {"the_level_lies": {"in the gap's lower half": "HSE06, DD-r²SCAN, HISS and r²SCAN"}, "the_lower_barrier_on_the_curves_is": {"the hole's": "HSE06, DD-r²SCAN, HISS and r²SCAN"}, "the_electron's_capture_is": {"inverted": "HSE06, DD-r²SCAN, HISS and r²SCAN"}, "the_hole's_capture_is": {"inverted": "HSE06, DD-r²SCAN, HISS and r²SCAN"}, "range_of_λ_among_the_hybrids_as_percent_of_its_mean": 6}, "atoms_in_HSE06": {"orbital_that_takes_the_carrier": "By Löwdin's projections at x = 0.5 and one k-point, which can make like atoms differ, it has 67% on Cu1 (mostly d), 8% on O1 (mostly p), 8% on O2 (mostly p), 7% on O3 (mostly p) and 6% on O4 (mostly p), and 0% on the half of the atoms that is furthest from the defect.", "bonds_and_near_distances_that_change_most_Å_from_+1_to_0": ["O3–Cu1 1.956 → 2.116", "O4–Cu1 1.960 → 2.117", "O1–Al4 2.062 → 1.940", "O3–Al5 2.077 → 1.957", "Al2–Cu1 2.300 → 2.183", "Al3–O2 2.039 → 1.940"], "columns": "atom | place at x = 0, in Å from the defect's middle | move to x = 1, in Å | moments at x = 0 and 1, in μB | Bader charges likewise", "nearest_atoms": ["Cu1 | 0.00 0.00 2.51 | -0.01 0.00 -0.08 | 0.70 0.00 | 1.11 0.55", "Ca1 | 0.00 0.00 -2.51 | 0.00 0.00 0.03 | 0.00 0.00 | 1.53 1.53", "O2 | -0.88 -1.37 1.48 | -0.08 -0.10 -0.04 | 0.07 0.00 | -1.61 -1.66", "O3 | 0.74 -1.41 3.65 | 0.03 -0.09 0.07 | 0.07 0.00 | -1.62 -1.69", "O4 | 0.84 1.35 3.66 | 0.07 0.06 0.06 | 0.06 0.00 | -1.62 -1.69", "O5 | 1.72 -0.08 1.41 | 0.03 -0.02 0.03 | 0.00 0.00 | -1.67 -1.66", "O6 | -1.11 1.68 -2.88 | 0.00 -0.01 0.00 | 0.00 0.00 | -1.67 -1.67", "O7 | -0.90 -1.81 -2.88 | 0.00 0.01 0.00 | 0.00 0.00 | -1.67 -1.67", "O8 | 2.01 0.12 -2.88 | -0.01 0.00 0.00 | 0.00 0.00 | -1.67 -1.67", "O9 | -1.68 0.07 3.74 | 0.00 0.01 -0.02 | 0.00 0.00 | -1.68 -1.69", "Al1 | -0.04 0.00 4.79 | 0.03 0.00 -0.08 | 0.00 0.00 | 2.58 2.58", "Al2 | 0.02 -0.01 0.21 | -0.03 0.01 0.04 | 0.00 0.00 | 2.57 2.56", "O10 | 0.78 -1.35 -0.69 | -0.01 0.00 0.02 | 0.00 0.00 | -1.70 -1.70", "Al3 | -2.42 -1.37 0.15 | 0.01 -0.02 0.01 | 0.00 0.00 | 2.59 2.59", "Al4 | 0.02 2.79 0.13 | -0.02 -0.01 0.02 | 0.00 0.00 | 2.59 2.59", "Al5 | -0.02 -2.78 5.01 | 0.02 0.02 -0.01 | 0.00 0.00 | 2.59 2.59"]}, "curves_in_HSE06": {"columns": "x | Q in u½Å | the cell's energy in eV above its own minimum, of Ca_Al–Cu_i(+1) | of Ca_Al–Cu_i(0). Brackets mark a point that the curve leaves out, as one charge's electrons are changing their state there or before it, and a dash one that wasn't obtained.", "points": ["-1.43 | -2.22 | 2.617 | 6.892", "-1.07 | -1.66 | 1.413 | 4.933", "-0.71 | -1.11 | 0.610 | 3.349", "-0.35 | -0.55 | 0.146 | 2.078", "0.00 | 0.00 | 0.000 | 1.129", "0.25 | 0.39 | 0.071 | 0.633", "0.50 | 0.78 | 0.279 | 0.281", "0.75 | 1.17 | 0.619 | 0.070", "1.00 | 1.55 | (1.074) | 0.000", "1.35 | 2.10 | (1.807) | 0.140", "1.73 | 2.69 | – | 0.602", "2.11 | 3.28 | – | 1.402", "2.51 | 3.91 | – | 2.605"]}, "host_crystal": {"primitive_cell_Å": ["-4.7596 0.0000 0.0000", "2.3798 -4.1219 0.0000", "-2.3798 1.3740 4.3321"], "supercell_matrix": [[-2, -3, -1], [0, 2, -1], [3, 0, -1]], "nearest_image_Å": 12.7, "means_over_directions_in_r²SCAN": {"optical_permittivity": 3.1, "static_permittivity": 10.1, "mean_longitudinal_optical_phonon_meV": 108}, "masses_of_one_band_and_valley_in_HSE06": {"electron": {"density_of_states": 0.38, "harmonic_mean": 0.38}, "hole": {"density_of_states": 2.1, "harmonic_mean": 0.9}}}, "notes_on_the_results": {"notes_with_values_in_HSE06_unless_they_name_another_method": ["In Ca_Al–Cu_i(+1) the parts have moved apart.", "In Ca_Al–Cu_i(0) the parts have moved apart.", "In HSE06 and HISS the carrier changes its orbital on the defect between the minima. The curves keep to one orbital, so barriers beyond that change are less sure."]}, "run_times": ["HSE06 relaxation and search for lower electronic states in our DFT code, 3 runs (191 atoms): 26 to 41 s each on one H100.", "HSE06 in our DFT code: both charges' relaxations, the points of both curves, and the searches for lower electronic states (191 atoms): 173 s on one H100.", "HSE06 relaxation of the perfect supercell, and band edges in the primitive cell, in our DFT code (190 atoms): 22 s on one H200.", "HSE06 electron–phonon couplings with the band edges in our DFT code (191 atoms): 79 s on one H100.", "DD-r²SCAN in our DFT code: both charges' relaxations, the points of both curves, and the searches for lower electronic states (191 atoms): 283 s on one H100.", "DD-r²SCAN relaxation of the perfect supercell, and band edges in the primitive cell, in our DFT code (190 atoms): 14 s on one H200.", "HISS in our DFT code: both charges' relaxations, the points of both curves, and the searches for lower electronic states (191 atoms): 303 s on one H100.", "HISS relaxation of the perfect supercell, and band edges in the primitive cell, in our DFT code (190 atoms): 28 s on one H200.", "r²SCAN in our DFT code: both charges' relaxations, the points of both curves, and the searches for lower electronic states (191 atoms): 681 s on 32 vCPUs (Intel Xeon 6975P-C).", "r²SCAN relaxation of the perfect supercell, and band edges in the primitive cell, in our DFT code (190 atoms): 12 s on 32 vCPUs (AMD EPYC)."]}